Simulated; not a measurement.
{"series": "Capture at the levels of Co_Si in 4H-SiC", "what_changes": "the charge", "about": "These values are gathered from the members' own records, and the series may have further members that aren't given here. A pair of members is compared in the methods that have both. The methods disagree on it if two put it in opposite orders, each by more than any stated margin, and it's otherwise too close to tell if one is within that margin. Signs are counted likewise. A percentage is null where the mean size is within the margin. Agreement between methods doesn't show that they're right.", "quantities": [{"quantity": "the level above the valence band, in eV", "methods_and_checks": ["DFT, in supercells of 120 to 224 sites, with the screened hybrid HSE06, r²SCAN with 1/ε∞ of exact exchange (DD-r²SCAN), the middle-range hybrid HISS and plain r²SCAN. Each has its own band edges and its own curves, along the line between the two charges' minima. A small v is a vacancy. HSE06's levels passed their lab check, missing 55 measured ones, mostly in Si, Ge and GaN, by 0.13 eV on average (10% of the gap), while HISS's and r²SCAN's failed it. HSE06's differences within a host missed by 0.14 eV, nearly their own mean size, its only three in oxides were about 0.4 eV too shallow, and no gate oxide or silicon nitride was checked."], "members": [{"member": "(+1/0)", "note": "It lies on the hexagonal site of Si. Its own record has further notes.", "HSE06": 0.83, "DD-r²SCAN": 0.95, "HISS": 0.85, "r²SCAN": 0.79}, {"member": "(-1/-2)", "note": "It lies on the hexagonal site of Si. Its own record has further notes.", "HSE06": 1.86, "DD-r²SCAN": 2.03, "HISS": 1.95, "r²SCAN": 1.65}], "agreement": {"margin": 0.03, "all methods": {"on_each_member's_sign": {"disagree": 0}, "on_each_pair's_order": {"disagree": 0}}, "DD-r²SCAN against HSE06": {"on_each_member's_sign": {"disagree": 0}, "on_each_pair's_order": {"disagree": 0}, "mean_difference": 0.145, "mean_absolute_difference_as_percent_of_the_mean_size": 10.8, "mean_absolute_difference_in_changes_between_members_as_percent_of_their_mean_size": 4.9}, "HISS against HSE06": {"on_each_member's_sign": {"disagree": 0}, "on_each_pair's_order": {"disagree": 0}, "mean_difference": 0.055, "mean_absolute_difference_as_percent_of_the_mean_size": 4.1, "mean_absolute_difference_in_changes_between_members_as_percent_of_their_mean_size": 6.8}, "r²SCAN against HSE06": {"on_each_member's_sign": {"disagree": 0}, "on_each_pair's_order": {"disagree": 0}, "mean_difference": -0.125, "mean_absolute_difference_as_percent_of_the_mean_size": 9.3, "mean_absolute_difference_in_changes_between_members_as_percent_of_their_mean_size": 16.5}}}, {"quantity": "the mean of the two charges' relaxation energies, in eV", "methods_and_checks": ["DFT, in supercells of 120 to 224 sites, with the screened hybrid HSE06, r²SCAN with 1/ε∞ of exact exchange (DD-r²SCAN), the middle-range hybrid HISS and plain r²SCAN. Each has its own band edges and its own curves, along the line between the two charges' minima. A small v is a vacancy. These missed their lab check: 20 in HSE06, mostly in GaN, were too large by 0.17 eV on average (53% of their mean), as an offset and not a factor, though changes within a host were good to 28%."], "members": [{"member": "(+1/0)", "note": "It lies on the hexagonal site of Si. Its own record has further notes.", "HSE06": 0.44, "DD-r²SCAN": 0.44, "HISS": 0.32, "r²SCAN": 0.31}, {"member": "(-1/-2)", "note": "It lies on the hexagonal site of Si. Its own record has further notes.", "HSE06": 0.26, "DD-r²SCAN": 0.26, "HISS": 0.3}]}, {"quantity": "the classical barrier to capturing an electron, in eV, where the level is in the gap and the curves give one under 2.5", "methods_and_checks": ["DFT, in supercells of 120 to 224 sites, with the screened hybrid HSE06, r²SCAN with 1/ε∞ of exact exchange (DD-r²SCAN), the middle-range hybrid HISS and plain r²SCAN. Each has its own band edges and its own curves, along the line between the two charges' minima. A small v is a vacancy. These missed their lab check: half of 16 in HSE06 were 0.12 to 2.3 eV where the measured activation energy is under 0.09, so a high one doesn't show that the real capture is slow."], "members": [{"member": "(+1/0)", "note": "It lies on the hexagonal site of Si. Its own record has further notes. HSE06's and r²SCAN's rest on an extended curve."}, {"member": "(-1/-2)", "note": "It lies on the hexagonal site of Si. Its own record has further notes."}]}, {"quantity": "the classical barrier to capturing a hole, in eV, where the level is in the gap and the curves give one under 2.5", "methods_and_checks": ["DFT, in supercells of 120 to 224 sites, with the screened hybrid HSE06, r²SCAN with 1/ε∞ of exact exchange (DD-r²SCAN), the middle-range hybrid HISS and plain r²SCAN. Each has its own band edges and its own curves, along the line between the two charges' minima. A small v is a vacancy. These missed their lab check: half of 16 in HSE06 were 0.12 to 2.3 eV where the measured activation energy is under 0.09, so a high one doesn't show that the real capture is slow."], "members": [{"member": "(+1/0)", "note": "It lies on the hexagonal site of Si. Its own record has further notes.", "HSE06": 0.08}, {"member": "(-1/-2)", "note": "It lies on the hexagonal site of Si. Its own record has further notes. HSE06's and HISS's rest on an extended curve."}]}]}